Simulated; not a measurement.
{"formula": "TiBr2", "space_group": "P-3m1", "property": "relaxed structure and ground state", "method": {"name": "PBEsol", "program": "VASP 6.6.1", "in_general": "The crystal is relaxed with density functional theory in VASP, a plane-wave PAW code, using PBEsol, a GGA functional, with spin. DFT starts from a learned potential's guess (PET-MAD or PET-OMat) where that lies near the starting structure, and from the starting structure too where the guess goes far. A few collinear magnetic orders are tried wherever a moment survives, and the relaxation keeps the starting symmetry unless such an order lowers it. All this is at 0 K, for perfectly ordered crystals, without zero-point energy, spin–orbit coupling, a Hubbard U or long-range dispersion forces. VASP gives the energies, forces and stresses, and our own optimiser moves the atoms and the cell, with the stress corrected for the finite cutoff."}, "values": {"volume_Å3_per_atom": 23.4, "density_g_per_cm3": 4.91, "formation_energy_eV_per_atom": -1.092, "band_gap_eV": 0.0, "magnetic_order": "none"}, "structure": {"cell": {"a": 3.415, "c": 6.948}, "sites": [["Ti", "1a", 0, 0, 0], ["Br", "2d", "1/3", "2/3", 0.2426]], "relaxed_in": "PBEsol", "starting_structure": "a calculated one from the Materials Project", "before_relaxation": {"space_group": "P-3m1", "cell": {"a": 3.881, "c": 6.424}, "sites": [["Ti", "1a", 0, 0, 0], ["Br", "2d", "1/3", "2/3", 0.2349]]}}, "measured": ["Measured at an unlisted temperature: a = 3.629 Å and c = 6.492 Å (Ehrlich et al., Zeitschrift für anorganische und allgemeine Chemie 312, 80, 1961; COD 1535971). The relaxed volume is 5.2% smaller. Only the cell is compared, since that entry's coordinates are uncertain."], "notes_on_the_results": {"notes": ["Relaxed TiBr₂: space group P-3m1, 3 atoms in the primitive cell, 23.40 Å³ per atom, 4.91 g/cm³", "Neighbours: Ti has 6 Br at 2.59 Å and 6 Ti at 3.42 Å [TiBr₆ octahedron, angles 82 to 98°]. Br has 3 Ti at 2.59 Å.", "The strongest bonds, judged by their lengths, form layers, and the shortest contact between those is Br–Br at 4.08 Å.", "DFT ends in this structure both from the starting structure and from a learned potential's guess.", "Formation energy: −1.092 eV per atom, from ω-Ti (space group P6/mmm; PBEsol puts this form 14 meV per atom lower than hcp Ti) and solid Br₂ (space group Cmce).", "Magnetism: no moments.", "No state is clearly lower than this one, of those found from five collinear starts. On the structure relaxed from parallel spins, rougher runs with fewer k-points give the states these energies in meV per Ti, by the share of Ti–Ti pairs that are opposed: none at 3.41 Å and all at 6.87 Å (0.3 μB on Ti), −12.0; 2/3 at 3.41 Å and all at 6.87 Å (0.6 μB on Ti), −5.6; 2/3 at 3.41 Å and none at 6.87 Å (0.6 μB on Ti), −3.9; parallel (0.2 μB on Ti), −1.6; no moments, 0. With each relaxed and with the full k-points, the lowest of them lies 1.0 meV per Ti below this state, which is too little to count.", "Band gap (PBEsol): none, so it is a metal. The density of states at the Fermi level, averaged over about 0.1 eV, is 0.90 per eV per atom."]}, "run_times": {"this_calculation": ["VASP, PBEsol single point, 9 runs: from 7 s (3 atoms, 243 k-points, light settings) to 2.4 min (6 atoms, 432 k-points, spin-polarised) on 16 vCPUs (AMD EPYC), summing to 6.6 min.", "The learned potential PET-OMat, finite-difference Hessian to precondition DFT's relaxation, 8 runs: from 8 s (3 atoms) to 12 s (6 atoms) on 4 vCPUs (Intel Xeon), summing to 73 s.", "VASP, PBEsol relaxation, 8 runs: from 21 s (3 atoms, 196 k-points, 3 steps) to 6.0 min (3 atoms, 144 k-points, spin-polarised, 8 steps) on 16 vCPUs, summing to 25 min.", "VASP, PBEsol single point with band energies (3 atoms, 864 k-points, bands at 208 k-points): 26 s on 16 vCPUs (AMD EPYC).", "Together these used 8.7 vCPU-hours."]}}